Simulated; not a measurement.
{"formula": "Ba3Bi2TeO9", "space_group": "P-3c1", "property": "effective masses", "method": {"name": "r²SCAN without spin–orbit coupling or phonons, as the bare bands' conductivity masses, averaged over each edge's carriers at 300 K", "program": "The DFT code and BoltzTraP2 26.3.1", "known_error": "Without spin–orbit coupling, masses in compounds of Tl, Pb, Bi, Po or At can be far off, and in our tests on two lead chalcogenides were about four times the measured ones or more."}, "notes": ["A carrier's mass is the harmonic mean over directions.", "The distance to the next band is the least at one k-point, among the states within 0.1 eV of the edge.", "Spin–orbit coupling on its heavy atoms can change the masses markedly.", "Coordinates of k are in the reciprocal axes of the conventional cell.", "The remaining notes are on the crystal's structure and ground state.", "With spin–orbit coupling a gap in r²SCAN is usually too narrow, so it needn't be nearer the real one than the gap without."], "values": {"electron_mass_mₑ": 0.57, "electron_masses_by_direction_mₑ": {"in the ab plane": 0.43, "along c": 1.7}, "electron_density_of_states_mass_mₑ": 0.65, "effective_density_of_conduction_states_at_300_K_per_cm3": 1.3e+19, "conduction_bottom_at": "Γ", "distance_to_the_next_conduction_band_eV": 0.0, "hole_mass_mₑ": 1.3, "hole_masses_by_direction_mₑ": {"in the ab plane": 1.4, "along c": 1.1}, "hole_density_of_states_mass_mₑ": 4.7, "effective_density_of_valence_states_at_300_K_per_cm3": 2.6e+20, "valence_top_at": "near k = (0.01, 0.25, 0.11)", "distance_to_the_next_valence_band_eV": 0.1}, "structure": {"cell": {"a": 6.212, "c": 14.819}, "sites": [["Ba", "2a", 0, 0, 0.25], ["Ba", "4d", "1/3", "2/3", 0.081], ["Bi", "4d", "1/3", "2/3", 0.3324], ["Te", "2b", 0, 0, 0], ["O", "6f", 0.4459, 0, 0.25], ["O", "12g", 0.0759, 0.2857, 0.9248]], "relaxed_in": "r²SCAN", "starting_structure": "a measured one from the Crystallography Open Database"}, "ground_state": {"method": "r²SCAN", "program": "dft", "energy_above_hull_meV_per_atom": 0, "magnetic_order": "none"}, "notes_on_the_results": {"notes": ["The remaining notes are on the crystal's structure and ground state.", "Without spin–orbit coupling, a wide gap in r²SCAN of an oxide of Bi is typically within about 10% of the measured edge of absorption."]}, "run_times": {"this_property": ["r²SCAN single point with band energies, 6 runs (30 atoms, 36 k-points): from 12 s (bands at 19 k-points) to 76 s (bands at 320 k-points) on 16 vCPUs (AMD EPYC), summing to 4.3 min.", "r²SCAN single point with band energies (30 atoms, 36 k-points, bands at 1 k-point): 14 s on 4 vCPUs (AMD EPYC).", "BoltzTraP2, band interpolation and Boltzmann transport (30 atoms, 7 bands, 480 irreducible k-points): 10 s on 4 vCPUs (Intel Xeon).", "Together these used 71 vCPU-minutes."]}}